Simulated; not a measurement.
{"formula": "BaInAlF6", "space_group": "P3m1", "property": "large polarons", "method": {"name": "r²SCAN, by Fröhlich's model and Feynman's solution of it, from the band masses, the Born charges and the vibrations at Γ", "program": "dft", "known_error": "In our tests on six simple semiconductors and halides, the electrons' coupling lay within 20% of the value that follows from measurements in five (listed by Devreese, arXiv:cond-mat/0004497) and was half of it in CuCl (whose measured phonon we took from memory), and holes, edges of d or f bands and compounds of Pb, Bi or Po weren't tested."}, "notes": ["Spin–orbit coupling is left out. Where an edge is made of the levels of In, other than s levels, it can change that carrier's mass severalfold, and the other values change with the mass.", "Masses are in electron masses, at the polar phonons' energy from each band edge, and α is the Fröhlich coupling. The model leaves out short-range forces, which can trap a carrier whatever its α.", "The remaining notes are on the crystal's structure and ground state.", "The gap of a halide in r²SCAN is typically 25 to 35% too narrow, by our tests."], "values": {"electron_frohlich_coupling": 6.43, "electron_polaron_binding_meV": null, "electron_polaron_mass_m_e": null, "hole_frohlich_coupling": 9.49, "hole_polaron_binding_meV": null, "hole_polaron_mass_m_e": null, "mean_longitudinal_polar_phonon_meV": 36}, "structure": {"cell": {"a": 5.639, "c": 4.739}, "sites": [["Ba", "1a", 0, 0, 0], ["In", "1b", "1/3", "2/3", 0.4555], ["Al", "1c", "2/3", "1/3", 0.6624], ["F", "3d", 0.514, 0.486, 0.8815], ["F", "3d", 0.8236, 0.1764, 0.4579]], "relaxed_in": "r²SCAN", "starting_structure": "a calculated one from the Alexandria database"}, "ground_state": {"method": "r²SCAN", "program": "dft", "energy_above_hull_meV_per_atom": 50, "magnetic_order": "none"}, "notes_on_the_results": {"notes": ["ε∞ is 2.83 and ε₀ is 21.8, and 1/ε∞ − 1/ε₀, as a mean over directions, is 0.307. The longitudinal polar modes that screen most lie between 23 and 80 meV. One mean stands for them only roughly.", "Electrons, at A: the conductivity mass is 1.0, and α uses ⟨√m⟩² = 1.1. Summed over the polar modes, α is 6.43, and with a mean phonon of 37 meV the length √(ħ/2mω) is 9.7 Å. The polaron is bound by 267 meV, and its mass is 16. The polaron's binding and mass count as no value, since so strongly coupled a carrier may well trap itself and hop, which a large polaron's model doesn't describe. Another valley at M, 0.09 eV further from the gap, is left out.", "Holes, at H: the conductivity mass is 2.2, and α uses ⟨√m⟩² = 2.4. Summed over the polar modes, α is 9.49, and with a mean phonon of 36 meV the length √(ħ/2mω) is 6.7 Å. The polaron is bound by 449 meV, and its mass is 270. By direction and band, the masses run from about 1.7 to 6.2 or more, so one mass stands for them only roughly. The polaron's binding and mass count as no value, since so strongly coupled a carrier may well trap itself and hop, which a large polaron's model doesn't describe."]}, "run_times": {"this_property": ["r²SCAN DFPT Γ-point phonons, permittivity and Born charges with their ground state (9 atoms, 80 k-points, further k-points of its own for the field's response): 22 s on 16 vCPUs (Intel Xeon).", "r²SCAN single point with band energies, 6 runs (9 atoms, 80 k-points): from 7 s (bands at 1 k-point) to 21 s (bands at 71 k-points) on 4 vCPUs (Intel Xeon), summing to 79 s.", "Together these used 11 vCPU-minutes."]}}